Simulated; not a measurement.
{"formula": "VNi7", "space_group": "Fm-3m", "property": "Bader charges", "method": {"name": "r²SCAN, with Bader's analysis of the density", "program": "our DFT code", "known_error": "In our tests on over 100 crystals, our DFT code's and VASP's mean charges of an element differed by 0.01 e in the median, and by about 0.3 e at most, in perchlorates, where our DFT code's match a calculation with all the electrons."}, "notes": ["Sites are numbered by element in the order of the structure's list, and are given only where an element's atoms differ by 0.05 e or more.", "A Bader charge is not an oxidation state: in a salt it's usually smaller, and in an alloy it also counts how the atoms share the space.", "Our own script averages the atoms' charges, and gives any maximum of the density on a bond between two like atoms of a non-metal or metalloid to those atoms.", "Electrons between the atoms, as in an electride, count as an atom's unless the density has a maximum there.", "The remaining notes are on the crystal's structure and ground state.", "r²SCAN can give a metal moments that are too large, or that the real one lacks, and can choose the wrong order."], "structure": {"cell": {"a": 7}, "sites": [["V", "4a", 0, 0, 0], ["Ni", "4b", 0.5, 0.5, 0.5], ["Ni", "24d", 0, 0.25, 0.25]], "relaxed_in": "r²SCAN", "starting_structure": "a calculated one from the Alexandria database"}, "values": {"mean_charges_e": {"V": 1.1, "Ni": -0.16}, "charges_of_unlike_sites_e": {"Ni1": 0.11, "Ni2": -0.2}, "mean_basin_volumes_Å3": {"V": 9.2, "Ni": 10.9}}, "ground_state": {"method": "r²SCAN", "program": "our DFT code", "energy_above_hull_meV_per_atom": 65, "magnetic_order": "ferrimagnetic"}, "run_times": {"this_property": ["Our DFT code, r²SCAN single point with Bader charges (8 atoms, 1,024 k-points, spin-polarised): 29 s on 4 vCPUs (AMD EPYC)."]}}